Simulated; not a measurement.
{"formula": "Zr2FeP", "space_group": "P2_1/m", "property": "orbital make-up of the electronic states", "method": {"name": "r²SCAN, with Löwdin's projections of the states", "program": "our DFT code", "known_error": "In our tests on 61 crystals, our DFT code and VASP agreed within 0.05 eV on a centre and 1 point on a share nine times in ten, but another choice of orbitals often changes a share by 10 to 60% of itself, and typically moves a centre by 0.1 eV, or by 0.3 for an early metal's d and 0.7 for a metal's p."}, "notes": ["Our DFT code projects the states on free atoms' orbitals, made orthogonal by Löwdin's method, and our own script averages over energy, so counts and shares are approximate.", "A shell's centre is the mean energy of the middle 80% of its filled states, over all its element's atoms, and its marks are the means around their 10% and 90% points. Its count includes its share of the bonds, so a formally empty shell has one too.", "Energies are from the Fermi level, and states are counted down to −12 eV, or −17 for Zr 4d and P 3p. A shell may have gaps between its marks, so its centre is a mean and needn't be a level. Weight in a distant band can pull a mark far out, and the centre too.", "Densities of states are of both spins, and are converged to about 5%, except beside narrow peaks and in dips. Those at the Fermi level are averaged over about 0.1 eV, so beside a steep edge they take in its tail.", "The rest of the states lies in shells that aren't named, such as most elements' outer s, or in no orbital, as between the atoms. Most metals' empty p shells aren't projected on, so their neighbours' counts and shares take in part of that weight.", "The remaining notes are on the crystal's structure and ground state.", "r²SCAN puts the magnetic metals Cr, Fe and Co too low in energy beside many of their compounds, so one that has been made can seem unstable, most of all where that element is among its competing phases.", "r²SCAN can give a metal moments that are too large, or that the real one lacks, and can choose the wrong order."], "structure": {"cell": {"a": 5.326, "b": 3.599, "c": 7.604, "beta": 109.69}, "sites": [["Zr", "2e", 0.2135, 0.25, 0.4257], ["Zr", "2e", 0.7178, 0.25, 0.931], ["Fe", "2e", 0.1287, 0.25, 0.7836], ["P", "2e", 0.6379, 0.25, 0.2861]], "relaxed_in": "r²SCAN", "starting_structure": "a calculated one from the Alexandria database"}, "values": {"filled_shells": {"Zr 4d": {"electrons_per_atom": 3.2, "centre_eV": -2.06, "lower_mark_eV": -5.6, "upper_mark_eV": -0.4}, "Fe 3d": {"electrons_per_atom": 6.8, "centre_eV": -2.33, "lower_mark_eV": -4.1, "upper_mark_eV": -0.8}, "P 3p": {"electrons_per_atom": 3.8, "centre_eV": -4.31, "lower_mark_eV": -5.8, "upper_mark_eV": -1.6}}, "states_at_the_fermi_level_per_eV_per_atom": 0.52, "mean_states_per_eV_per_atom_in_ranges_from_the_fermi_level": {"−1.5 to 0 eV": 0.96, "−0.3 to 0 eV": 0.61, "0 to 0.3 eV": 0.71, "0 to 1.5 eV": 0.7}, "shares_at_the_fermi_level_percent": {"Zr 4d": 56, "Fe 3d": 29, "P 3p": 4, "the rest": 10}, "states_at_the_fermi_level_per_eV_per_atom_of_its_element": {"Zr 4d": 0.59, "Fe 3d": 0.61, "P 3p": 0.084}}, "ground_state": {"method": "r²SCAN", "program": "our DFT code", "energy_above_hull_meV_per_atom": 124, "magnetic_order": "antiferromagnetic"}, "notes_on_the_results": {"notes": ["Within 1.5 eV of the Fermi level the density of states, per eV and atom and averaged over about 0.1 eV, is highest (1.36) at −1.40 eV. It stays above half of that from −2.28 to −0.18 eV, which reaches beyond those 1.5 eV. Within 1.5 eV of the Fermi level it is lowest (0.50) at −0.05 eV."]}, "run_times": {"this_property": ["Our DFT code, r²SCAN single point with density of states (8 atoms, 350 k-points, 2,106-point k-mesh for the density of states, spin-polarised): 2.9 min on 16 vCPUs (Intel Xeon)."]}}